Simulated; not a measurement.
{"formula": "RuHBrCl6", "space_group": "C2", "property": "Mössbauer parameters", "of": {"nucleus": "99Ru"}, "method": {"name": "r²SCAN+rVV10", "program": "dft", "known_error": "In our tests its isomer shifts missed 11 measured ones by 0.06 mm/s on average, of a range of 1.9."}, "notes": ["The parameters are for atoms at rest. Velocities are for the γ ray of 89.4 keV. The coupling is eQVzz, for the excited level's tabulated quadrupole moment Q of +231 mb (Stone, IAEA, INDC(NDS)-0833, 2021).", "The hyperfine field rests on the calculated magnetic order, leaves out its orbital and dipolar parts, which can be as large, and isn't given as a value. In our tests on two oxides, with parallel spins, it was 0.9 and 2.9 times the measured one.", "The isomer shift is against Ru metal, from the density at the nucleus by a straight line that is fitted to the measured shifts of 11 sites. Four of those are complex ions, which we calculated in salts of our own choice. We haven't compared this nucleus's calculated couplings with measured ones.", "The gradients are those of the magnetic state, whose order, uneven filling of the orbitals or slight distortion can give a site a gradient or an asymmetry that the structure's symmetry forbids.", "The gradient at Ru depends on how its open d shell is filled, which spin–orbit coupling, left out here, can change. In our tests on four salts of Fe with nearly degenerate d orbitals, the splittings were mostly 1.6 to 3 times too large.", "Where the asymmetry is near 1, the signs and Vzz's axis say little.", "The remaining notes are on the crystal's structure and ground state.", "Without a U, the gap in r²SCAN+rVV10 of a compound with moments on an open d shell can be several times too narrow.", "r²SCAN+rVV10 can choose the wrong magnetic order, or give one to a crystal that really has none."], "caution": "The crystal's structure or ground state is in some doubt; see the notes after the results.", "structure": {"cell": {"a": 6.05, "b": 10.534, "c": 7.187, "beta": 91.69}, "sites": [["Ru", "2a", 0, 0, 0], ["H", "2a", 0, 0.4937, 0], ["Br", "2b", 0, 0.8404, 0.5], ["Cl", "4c", 0.1313, 0.1452, 0.8012], ["Cl", "4c", 0.1403, 0.8322, 0.8146], ["Cl", "4c", 0.16, 0.4923, 0.8322]], "relaxed_in": "r²SCAN+rVV10", "starting_structure": "a calculated one from the Alexandria database"}, "values": {"sites": {"Ru": {"isomer_shift_mm_per_s": -0.38, "quadrupole_coupling_mm_per_s": 1.11, "Vzz_1e21_V_per_m2": 14.3, "asymmetry": 0.92, "Vzz_axis": "at 43° to its shortest bond (to Cl)", "contact_hyperfine_field_T": null}}}, "ground_state": {"method": "r²SCAN+rVV10", "program": "dft", "energy_above_hull_meV_per_atom": 43, "magnetic_order": "antiferromagnetic"}, "notes_on_the_results": {"notes": ["At Ru the calculation gives a contact hyperfine field of size 30.1 T.", "By Löwdin's projections, Ru's d orbitals hold 6.61 electrons, and dxy + dx²−y² − (dxz + dyz)/2 − dz² is +0.46, with z along the axis of Vzz. These counts move charge from anions to cations, so they compare only between sites with like neighbours, and to about 0.03 electron. A positive imbalance makes Vzz more positive, but uneven p orbitals, which aren't counted, often outweigh it.", "The remaining notes are on the crystal's structure and ground state.", "In its magnetic order, a distortion strains the crystal by up to 0.3% and shifts atoms by up to 0.08 Å, which is averaged out in the structure that is given.", "The ground state leaves out spin–orbit coupling, which is strong on Ru, and can change or remove the moments, and with them the order and any gap."]}, "run_times": {"this_property": ["r²SCAN+rVV10 single point with electric field gradients (18 atoms, 90 k-points, spin-polarised): 76 s on 16 vCPUs (Intel Xeon).", "r²SCAN+rVV10 single point (18 atoms, 90 k-points, spin-polarised): 91 s on 16 vCPUs (Intel Xeon).", "Together these used 45 vCPU-minutes."]}}